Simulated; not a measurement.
{"formula": "FeP2O7", "space_group": "P2_1/m", "property": "orbital make-up of the electronic states", "method": {"name": "r²SCAN+U (U = 2.5 eV on Fe), with Löwdin's projections of the states", "program": "our DFT code", "known_error": "In our tests on eleven compounds of Cr to Ni, VASP's U, which acts on other orbitals than our DFT code's, gave the d states 1 to 9 points more of the valence edge, in one made the lowest empty state another band's, and moved the d states' centre up by up to 0.4 eV and the anion's p down by up to 0.6 in the five where those were compared, while another choice of orbitals often changes a share by 10 to 60% of itself."}, "notes": ["Our DFT code projects the states on free atoms' orbitals, made orthogonal by Löwdin's method, and our own script averages over energy, so counts and shares are approximate.", "A shell's centre is the mean energy of the middle 80% of its filled states, over all its element's atoms, and its marks are the means around their 10% and 90% points. Its count includes its share of the bonds, so a formally empty shell has one too.", "What a shell has below the lowest energy that is counted, as in the 2s bands of N, O and F, is left out, so its count can be short.", "Energies are from the Fermi level, and states are counted down to −12 eV. A shell may have gaps between its marks, so its centre is a mean and needn't be a level. Weight in a distant band can pull a mark far out, and the centre too.", "The U lowers the filled states of the shell that it acts on and raises the empty ones, so these figures depend on its size.", "Densities of states are of both spins, and are converged to about 5%, except beside narrow peaks and in dips. Those at the Fermi level are averaged over about 0.1 eV, so beside a steep edge they take in its tail.", "The rest of the states lies in shells that aren't named, such as most elements' outer s, or in no orbital, as between the atoms. Most metals' empty p shells aren't projected on, so their neighbours' counts and shares take in part of that weight.", "The remaining notes are on the crystal's structure and ground state.", "r²SCAN+U can choose the wrong magnetic order, or give one to a crystal that really has none."], "caution": "The crystal's structure or ground state is in some doubt; see the notes after the results.", "structure": {"cell": {"a": 6.749, "b": 5.28, "c": 8.37, "beta": 108.99}, "sites": [["Fe", "2e", 0.2041, 0.25, 0.2724], ["P", "2e", 0.1178, 0.25, 0.8408], ["P", "2e", 0.4456, 0.25, 0.6833], ["O", "2e", 0.1371, 0.25, 0.0244], ["O", "2e", 0.2618, 0.25, 0.5215], ["O", "2e", 0.3526, 0.25, 0.8364], ["O", "4f", 0.0126, 0.0138, 0.7485], ["O", "4f", 0.4205, 0.5152, 0.2941]], "relaxed_in": "r²SCAN+U (U = 2.5 eV on Fe)", "starting_structure": "a calculated one from the Alexandria database"}, "values": {"filled_shells": {"Fe 3d": {"electrons_per_atom": 5.6, "centre_eV": -5.63, "lower_mark_eV": -7.8, "upper_mark_eV": -1.8}, "P 3p": {"electrons_per_atom": 1.0, "centre_eV": -5.23, "lower_mark_eV": -8.8, "upper_mark_eV": -2.2}, "O 2p": {"electrons_per_atom": 5.0, "centre_eV": -2.94, "lower_mark_eV": -7.0, "upper_mark_eV": -0.7}}, "states_at_the_fermi_level_per_eV_per_atom": 0.37, "mean_states_per_eV_per_atom_in_ranges_from_the_fermi_level": {"−1.5 to 0 eV": 0.76, "−0.3 to 0 eV": 0.39, "0 to 0.3 eV": 0.26, "0 to 1.5 eV": 0.067}, "shares_at_the_fermi_level_percent": {"O 2p": 97, "Fe 3d": 2, "the rest": 1}, "states_at_the_fermi_level_per_eV_per_atom_of_its_element": {"Fe 3d": 0.074, "P 3p": 0.006, "O 2p": 0.52}}, "ground_state": {"method": "r²SCAN+U", "program": "our DFT code", "energy_above_hull_meV_per_atom": 105, "magnetic_order": "ferromagnetic", "kind_of_order_is_decided_in_this_method": false}, "notes_on_the_results": {"notes": ["Within 1.5 eV of the Fermi level the density of states, per eV and atom and averaged over about 0.1 eV, is highest (1.17) at −0.85 eV. It stays above half of that from −1.88 to −0.48 eV, which reaches beyond those 1.5 eV. Within 1.5 eV of the Fermi level it is lowest (0.000) at the upper end of that range.", "The remaining notes are on the crystal's structure and ground state.", "Another structure of this formula, one from the Materials Project in space group P2_1/c, lies 8 meV per atom below the crystal.", "The magnetic order is undecided, since the lowest states are too close to rank with confidence.", "The electrons with a U may settle in several states, and this is the lowest that a search found in this cell.", "The crystal comes out as a metal with its U, which suits insulators: a U favours moments, and an order of charges or orbitals that would open a gap can be missed."]}, "run_times": {"this_property": ["Our DFT code, r²SCAN+U single point with density of states (20 atoms, 210 k-points, 1,287-point k-mesh for the density of states, spin-polarised): 2.4 min on 16 vCPUs (AMD EPYC)."]}}